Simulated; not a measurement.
{"formula": "YHfPd2", "space_group": "P4/mmm", "property": "orbital make-up of the electronic states", "method": {"name": "r²SCAN, with Löwdin's projections of the states", "program": "our DFT code", "known_error": "In our tests on 61 crystals, our DFT code and VASP agreed within 0.05 eV on a centre and 1 point on a share nine times in ten, but another choice of orbitals often changes a share by 10 to 60% of itself, and typically moves a centre by 0.1 eV, or by 0.3 for an early metal's d and 0.7 for a metal's p."}, "notes": ["Our DFT code projects the states on free atoms' orbitals, made orthogonal by Löwdin's method, and our own script averages over energy, so counts and shares are approximate.", "A shell's centre is the mean energy of the middle 80% of its filled states, over all its element's atoms, and its marks are the means around their 10% and 90% points. Its count includes its share of the bonds, so a formally empty shell has one too.", "Energies are from the Fermi level, and states are counted down to −12 eV, or −17 for Y 4d and Hf 5d. A shell may have gaps between its marks, so its centre is a mean and needn't be a level. Weight in a distant band can pull a mark far out, and the centre too.", "Densities of states are of both spins, and are converged to about 5%, except beside narrow peaks and in dips. Those at the Fermi level are averaged over about 0.1 eV, so beside a steep edge they take in its tail.", "The rest of the states lies in shells that aren't named, such as most elements' outer s, or in no orbital, as between the atoms. Most metals' empty p shells aren't projected on, so their neighbours' counts and shares take in part of that weight.", "The d shell of Y is wide enough to take in part of the neighbours' states, so its weight in the filled states and at the Fermi level can be too high.", "These states are calculated without spin–orbit coupling, which would split Hf 5d."], "structure": {"cell": {"a": 3.352, "c": 7.103}, "sites": [["Y", "1a", 0, 0, 0], ["Hf", "1b", 0, 0, 0.5], ["Pd", "2h", 0.5, 0.5, 0.2897]], "relaxed_in": "r²SCAN", "starting_structure": "a calculated one from the Alexandria database"}, "values": {"filled_shells": {"Y 4d": {"electrons_per_atom": 2.0, "centre_eV": -2.1, "lower_mark_eV": -4.5, "upper_mark_eV": -0.2}, "Hf 5d": {"electrons_per_atom": 2.9, "centre_eV": -2.91, "lower_mark_eV": -5.0, "upper_mark_eV": -0.3}, "Pd 4d": {"electrons_per_atom": 9.2, "centre_eV": -3.75, "lower_mark_eV": -4.8, "upper_mark_eV": -2.5}}, "states_at_the_fermi_level_per_eV_per_atom": 0.82, "mean_states_per_eV_per_atom_in_ranges_from_the_fermi_level": {"−1.5 to 0 eV": 0.55, "−0.3 to 0 eV": 0.71, "0 to 0.3 eV": 0.72, "0 to 1.5 eV": 0.88}, "shares_at_the_fermi_level_percent": {"Y 4d": 36, "Hf 5d": 29, "Pd 4d": 14, "the rest": 22}, "states_at_the_fermi_level_per_eV_per_atom_of_its_element": {"Y 4d": 1.17, "Hf 5d": 0.96, "Pd 4d": 0.22}}, "ground_state": {"method": "r²SCAN", "program": "our DFT code", "energy_above_hull_meV_per_atom": 51, "magnetic_order": "none"}, "notes_on_the_results": {"notes": ["Within 1.5 eV of the Fermi level the density of states, per eV and atom and averaged over about 0.1 eV, is highest (1.38) at +1.10 eV. It stays above half of that from +0.33 to +1.28 eV. Within 1.5 eV of the Fermi level it is lowest (0.36) at −1.20 eV."]}, "run_times": {"this_property": ["Our DFT code, r²SCAN single point with density of states (4 atoms, 605 k-points, 4,000-point k-mesh for the density of states): 45 s on 4 vCPUs (Intel Xeon)."]}}